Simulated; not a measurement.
{"material": "amorphous SiO₂/largely crystalline HfO₂ with an oxide layer of 75% B and 25% Ga", "family": "dipole layers between amorphous silica and largely crystalline hafnia", "design": {"dopant": "B", "codopant": "Ga", "share": 25}, "added_cations_1e14_per_cm2": {"B": 5.44, "Ga": 1.81}, "method": "Learned potentials made this structure. NEP89 quenched the two films, and PET-MAD relaxed them, and then, with every mass set to 25 u, melted the middle of the stack at 5000 K, held it at 3200 K for 4.5 ps, cooled it to 1400 K in 9 ps and then to 100 K, and relaxed it. r²SCAN at 500 eV (PAW, Γ point, dipole correction) then relaxed it for up to 12 steps, towards 0.12 eV/Å. Atoms tagged 0 stayed where the potentials put them, and those tagged 2 moved as one body. The undoped stacks' and crystalline oxides' values were calculated beforehand in the DFT code, with the same PAW files. A threshold shift is the vacuum step of a blank, which is the same stack with a layer of HfO₂, less this stack's.", "check_against_measurements": "This method missed its check: for six elements, differences between mean shifts were 0.32 V off, where 0.25 was allowed and predicting no change gives 0.44. That supports a large change's direction, and not its size. The other quantities are unchecked. No measured shift was compared for B. No measured shift was compared for Ga.", "limits": "There is no silicon channel, gate metal or fixed charge, and the layer was put at the interface by hand. The potentials have no explicit long-range electrostatics. PET-MAD's energies favour large dipoles more than r²SCAN's do, so it probably exaggerates differences between layers. The slab's free faces can set its gap. The melt's height is fixed by an assumed volume for each oxide, which the added thickness mostly repeats.", "note": "This is one small glass. Its step scatters from glass to glass by 0.6 to 1.2 V, depending on the layer, so only the mean of many is a prediction. A state's shares are as the DFT code divides it among the atoms, and another division would give other shares.", "zero_of_the_shifts": "The blank only adds HfO₂ to HfO₂, which should shift nothing, yet its vacuum step lies 0.26 ± 0.05 V from that of the stack with no layer, for an unknown cause. So the zero of these shifts is unsure by about that much, and those from the blank were mostly more negative than the measured ones.", "threshold_shift_of_all_cells_V": {"mean": 0.026, "standard_error": 0.08, "cells": 128, "mean_from_the_stack_with_no_layer": 0.29}, "r2SCAN": {"vacuum_step_hafnia_less_silica_eV": -0.299, "slab_gap_eV": 3.319, "highest_filled_state_shares": {"Si": 0.0, "O": 0.95, "Hf": 0.05, "Ga": 0.0, "B": 0.0}, "lowest_empty_state_shares": {"Si": 0.49, "O": 0.51, "Hf": 0.0, "Ga": 0.0, "B": 0.0}, "threshold_shift_V": -1.073, "largest_force_left_eV_per_angstrom": 0.054, "dopants": {"B": {"effective_coordination_number": 3.11, "oxygen_bond_angstrom": 1.391, "share_of_its_oxygens_on_Si": 0.28, "share_of_its_oxygens_on_Hf": 0.61}, "Ga": {"effective_coordination_number": 3.91, "oxygen_bond_angstrom": 1.874, "share_of_its_oxygens_on_Si": 0.12, "share_of_its_oxygens_on_Hf": 0.75}}, "Si_O_Si_bridges": 45, "oxygens_on_one_Si": 6, "O_O_bonds": 0}, "structure_from_the_learned_potentials": {"cell_angstrom": [10.5, 10.5, 29.0], "elements": "Si Si Si O Si O Si O O O O Si Si Si Si O O Si O Si Si O O Si O Si O O Si O O Si O Si O Si Si O Si Si Si O O O O O O O O Si O O O O Si O O O O O O O O O O O O O O O O O O Hf Hf O O O O O O O O O Hf O O O O O O O O Hf O O O Hf O Hf O O Hf O Hf Hf Hf O O O Hf O O Hf Hf O O Hf O O Hf Hf O O O Hf Hf O O Hf Hf O Hf O O O O Hf Hf O O Hf O O O Ga O O B B B O O Ga B O O O O O O B B O", "tags": "10111100011101110101110110100110100001000111000001010100100100000101011121111211211122212221211122121122112222222211222211212111121121211212122111111111111111111111", "positions_angstrom": [[2.948, 7.103, 11.495], [4.583, 10.281, 6.41], [5.622, 5.898, 11.479], [1.882, 3.555, 13.039], [9.841, 9.552, 12.002], [7.917, 3.899, 10.378], [7.96, 3.932, 8.796], [3.571, 0.845, 5.652], [2.392, 4.998, 7.914], [2.794, 1.948, 14.84], [5.956, 6.641, 10.058], [6.804, 6.173, 14.303], [2.43, 1.911, 6.169], [1.845, 1.97, 13.536], [5.756, 2.914, 10.43], [2.974, 0.567, 10.074], [4.439, 0.126, 8.013], [1.034, 4.752, 12.376], [9.932, 1.533, 7.668], [9.197, 4.432, 11.429], [8.287, 1.559, 11.523], [4.361, 6.653, 12.163], [4.771, 2.489, 9.191], [2.263, 10.336, 11.38], [5.293, 4.28, 11.085], [3.667, 1.329, 8.815], [2.748, 8.74, 11.503], [2.744, 3.464, 5.741], [8.448, 7.494, 6.967], [6.481, 7.757, 14.533], [2.612, 0.966, 12.504], [3.612, 7.319, 6.697], [1.797, 6.182, 12.246], [7.721, 10.218, 6.229], [0.664, 5.128, 6.048], [2.115, 6.365, 8.746], [6.062, 6.389, 8.436], [8.832, 2.921, 12.234], [2.249, 4.91, 6.289], [8.604, 1.15, 8.522], [9.87, 1.815, 6.065], [3.141, 6.507, 9.99], [0.652, 10.304, 11.375], [9.019, 5.978, 10.667], [9.361, 3.34, 5.727], [0.924, 1.578, 5.6], [7.606, 2.42, 8.337], [9.434, 7.773, 8.245], [8.337, 8.736, 5.927], [9.74, 7.193, 9.812], [4.711, 6.505, 7.576], [6.6, 1.785, 11.183], [7.852, 10.403, 7.841], [8.614, 0.147, 12.25], [9.651, 4.77, 6.471], [9.295, 4.494, 8.044], [0.716, 6.599, 9.505], [6.132, 10.405, 5.883], [3.072, 6.178, 5.641], [8.37, 5.821, 14.678], [4.128, 8.732, 6.111], [7.008, 7.414, 7.661], [8.808, 6.131, 6.137], [6.715, 4.896, 8.425], [2.352, 7.602, 7.707], [4.263, 0.089, 15.175], [8.712, 0.802, 5.485], [9.534, 8.456, 10.819], [2.51, 1.845, 7.796], [8.95, 1.189, 10.07], [6.742, 5.849, 12.644], [0.294, 4.176, 11.035], [8.688, 1.691, 23.441], [8.924, 6.848, 19.393], [3.35, 10.351, 19.211], [9.718, 5.078, 19.968], [2.167, 1.539, 19.328], [8.658, 3.442, 21.487], [7.583, 2.437, 16.904], [8.736, 1.318, 15.049], [1.003, 8.677, 23.515], [6.952, 0.278, 16.318], [7.357, 5.605, 19.008], [3.148, 5.463, 16.145], [4.812, 5.18, 21.971], [8.692, 8.684, 23.451], [8.655, 10.431, 21.495], [4.872, 3.563, 17.886], [5.932, 3.433, 21.675], [3.442, 1.684, 23.453], [8.661, 6.942, 21.485], [4.628, 1.728, 19.735], [0.688, 6.936, 21.686], [1.088, 5.138, 17.188], [10.208, 6.776, 17.898], [4.552, 5.372, 19.921], [3.444, 8.675, 23.441], [7.402, 6.933, 23.067], [4.801, 10.428, 17.811], [10.068, 5.188, 21.972], [4.23, 6.692, 17.872], [1.978, 5.168, 19.212], [7.396, 3.437, 23.067], [3.409, 6.913, 21.493], [5.918, 7.078, 18.969], [8.464, 10.272, 19.434], [10.068, 8.683, 21.984], [3.402, 10.436, 21.496], [3.403, 3.424, 21.487], [3.442, 5.171, 23.447], [10.069, 1.685, 21.979], [1.001, 1.686, 23.509], [0.999, 5.186, 23.505], [7.4, 10.435, 23.075], [0.566, 8.723, 17.821], [9.884, 10.447, 18.037], [0.68, 3.435, 21.689], [2.153, 10.431, 23.085], [6.253, 8.681, 23.499], [0.681, 10.433, 21.701], [3.33, 3.461, 19.244], [2.947, 6.879, 19.461], [6.247, 5.184, 23.496], [9.987, 5.068, 13.071], [8.689, 5.192, 23.438], [8.642, 3.46, 19.282], [0.61, 1.834, 18.029], [5.846, 5.17, 15.119], [2.073, 3.327, 17.556], [2.152, 6.927, 23.078], [5.786, 9.026, 15.903], [2.105, 10.137, 17.348], [4.811, 1.685, 21.977], [9.934, 8.666, 19.833], [6.249, 1.69, 23.5], [7.329, 1.474, 19.242], [7.458, 8.48, 19.436], [4.82, 8.679, 21.974], [5.827, 1.672, 17.851], [5.927, 10.434, 21.69], [2.038, 8.706, 19.413], [2.152, 3.431, 23.076], [5.934, 6.93, 21.676], [0.099, 5.185, 15.388], [4.609, 8.487, 19.864], [4.632, 4.26, 16.122], [4.909, 2.341, 15.753], [6.415, 7.86, 17.244], [7.817, 1.366, 16.079], [9.629, 5.38, 14.482], [10.099, 1.516, 15.011], [10.048, 8.851, 13.45], [9.83, 1.848, 19.801], [2.754, 9.569, 15.698], [0.413, 8.986, 14.551], [0.287, 1.576, 13.793], [10.054, 3.639, 17.908], [0.334, 1.608, 16.114], [0.066, 8.722, 15.839], [3.85, 8.029, 15.921], [2.032, 7.112, 17.288], [3.369, 6.85, 16.705], [4.017, 1.462, 15.221], [1.683, 9.41, 14.261]]}, "structure_after_r2SCAN": {"cell_angstrom": [10.5, 10.5, 29.0], "elements": "Si Si Si O Si O Si O O O O Si Si Si Si O O Si O Si Si O O Si O Si O O Si O O Si O Si O Si Si O Si Si Si O O O O O O O O Si O O O O Si O O O O O O O O O O O O O O O O O O Hf Hf O O O O O O O O O Hf O O O O O O O O Hf O O O Hf O Hf O O Hf O Hf Hf Hf O O O Hf O O Hf Hf O O Hf O O Hf Hf O O O Hf Hf O O Hf Hf O Hf O O O O Hf Hf O O Hf O O O Ga O O B B B O O Ga B O O O O O O B B O", "tags": "10111100011101110101110110100110100001000111000001010100100100000101011121111211211122212221211122121122112222222211222211212111121121211212122111111111111111111111", "positions_angstrom": [[3.046, 7.1, 11.445], [4.583, 10.281, 6.41], [5.707, 5.892, 11.455], [2.161, 3.614, 12.707], [9.903, 9.582, 11.938], [7.992, 3.931, 10.364], [7.96, 3.932, 8.796], [3.571, 0.845, 5.652], [2.392, 4.998, 7.914], [3.136, 2.127, 14.568], [5.991, 6.663, 10.042], [7.06, 6.216, 14.16], [2.43, 1.911, 6.169], [2.12, 2.078, 13.319], [5.749, 2.894, 10.439], [2.968, 0.522, 10.004], [4.439, 0.126, 8.013], [1.16, 4.755, 12.177], [9.932, 1.533, 7.668], [9.284, 4.445, 11.365], [8.344, 1.586, 11.516], [4.443, 6.638, 12.138], [4.771, 2.489, 9.191], [2.339, 10.3, 11.337], [5.334, 4.282, 11.062], [3.667, 1.329, 8.815], [2.86, 8.727, 11.416], [2.744, 3.464, 5.741], [8.448, 7.494, 6.967], [6.735, 7.804, 14.265], [2.814, 0.95, 12.383], [3.612, 7.319, 6.697], [1.854, 6.221, 12.152], [7.721, 10.218, 6.229], [0.664, 5.128, 6.048], [2.115, 6.365, 8.746], [6.062, 6.389, 8.436], [8.914, 2.944, 12.188], [2.249, 4.91, 6.289], [8.604, 1.15, 8.522], [9.87, 1.815, 6.065], [3.192, 6.476, 9.948], [0.731, 10.308, 11.327], [9.068, 6.011, 10.653], [9.361, 3.34, 5.727], [0.924, 1.578, 5.6], [7.606, 2.42, 8.337], [9.434, 7.773, 8.245], [8.337, 8.736, 5.927], [9.758, 7.223, 9.804], [4.711, 6.505, 7.576], [6.645, 1.802, 11.18], [7.852, 10.403, 7.841], [8.691, 0.177, 12.245], [9.651, 4.77, 6.471], [9.295, 4.494, 8.044], [0.74, 6.643, 9.506], [6.132, 10.405, 5.883], [3.072, 6.178, 5.641], [8.63, 5.897, 14.54], [4.128, 8.732, 6.111], [7.008, 7.414, 7.661], [8.808, 6.131, 6.137], [6.715, 4.896, 8.425], [2.352, 7.602, 7.707], [4.466, 0.12, 14.865], [8.712, 0.802, 5.485], [9.536, 8.522, 10.752], [2.51, 1.845, 7.796], [8.975, 1.188, 10.059], [6.898, 5.814, 12.53], [0.362, 4.179, 10.868], [9.054, 1.493, 23.086], [9.284, 6.628, 19.059], [3.707, 10.179, 18.896], [10.059, 4.859, 19.598], [2.532, 1.372, 19.047], [9.023, 3.244, 21.132], [7.952, 2.478, 16.821], [9.058, 1.532, 14.866], [1.369, 8.479, 23.16], [7.296, 0.366, 16.049], [7.718, 5.457, 18.565], [3.448, 5.365, 15.804], [5.178, 4.981, 21.616], [9.057, 8.485, 23.096], [9.021, 10.232, 21.14], [5.196, 3.425, 17.61], [6.298, 3.234, 21.32], [3.808, 1.485, 23.098], [9.026, 6.743, 21.13], [4.987, 1.533, 19.398], [1.053, 6.737, 21.33], [1.453, 4.994, 16.889], [10.614, 6.584, 17.609], [4.917, 5.219, 19.559], [3.809, 8.476, 23.086], [7.767, 6.734, 22.712], [5.143, 10.282, 17.444], [10.434, 4.989, 21.617], [4.62, 6.553, 17.482], [2.346, 5.011, 18.885], [7.762, 3.239, 22.712], [3.774, 6.714, 21.138], [6.302, 6.932, 18.583], [8.805, 10.071, 19.102], [10.434, 8.484, 21.629], [3.768, 10.238, 21.141], [3.769, 3.225, 21.132], [3.807, 4.972, 23.092], [10.434, 1.486, 21.624], [1.367, 1.487, 23.154], [1.364, 4.987, 23.15], [7.765, 10.236, 22.72], [0.918, 8.552, 17.581], [10.231, 10.273, 17.729], [1.046, 3.236, 21.334], [2.518, 10.232, 22.729], [6.618, 8.482, 23.144], [1.047, 10.234, 21.346], [3.654, 3.31, 18.931], [3.343, 6.72, 19.111], [6.613, 4.985, 23.141], [10.133, 5.035, 12.915], [9.054, 4.993, 23.083], [9.007, 3.247, 18.849], [1.008, 1.616, 17.714], [6.159, 5.21, 15.019], [2.448, 3.155, 17.24], [2.517, 6.728, 22.723], [6.054, 9.072, 15.66], [2.424, 10.037, 17.085], [5.177, 1.486, 21.622], [10.294, 8.466, 19.482], [6.615, 1.492, 23.145], [7.651, 1.228, 18.954], [7.824, 8.272, 19.124], [5.185, 8.48, 21.619], [6.151, 1.551, 17.606], [6.293, 10.235, 21.335], [2.414, 8.548, 19.128], [2.518, 3.232, 22.721], [6.299, 6.731, 21.321], [0.36, 5.114, 15.152], [4.976, 8.308, 19.504], [4.936, 4.188, 15.88], [5.278, 2.311, 15.436], [6.756, 7.887, 16.92], [8.161, 1.463, 15.897], [9.848, 5.374, 14.322], [10.426, 1.554, 14.773], [10.175, 8.842, 13.343], [10.187, 1.664, 19.426], [3.016, 9.519, 15.395], [0.635, 8.916, 14.358], [0.542, 1.793, 13.548], [10.459, 3.431, 17.524], [0.744, 1.316, 15.791], [0.383, 8.539, 15.622], [4.141, 7.995, 15.611], [2.4, 7.001, 17.008], [3.704, 6.766, 16.374], [4.309, 1.5, 14.932], [1.875, 9.392, 14.006]]}, "run_times": ["melt and quench of 2 cells with the learned potential PET-MAD, 64 runs (164 atoms): 2,203 to 5,410 s each on 4 vCPUs (AMD EPYC, Intel Xeon).", "r²SCAN relaxation, 128 runs (164 atoms): 99 to 746 s each on 16 vCPUs (AMD EPYC, Intel Xeon).", "HSE06 single point, 4 runs (164 atoms): 382 to 985 s each on 16 vCPUs (AMD EPYC, Intel Xeon)."]}